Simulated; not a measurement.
{"formula": "Ba2In3Ga5", "space_group": "P-4m2", "property": "Bader charges", "method": {"name": "r²SCAN, with Bader's analysis of the density", "program": "our DFT code", "known_error": "In our tests on over 100 crystals, our DFT code's and VASP's mean charges of an element differed by 0.01 e in the median, and by about 0.3 e at most, in perchlorates, where our DFT code's match a calculation with all the electrons."}, "notes": ["Sites are numbered by element in the order of the structure's list, and are given only where an element's atoms differ by 0.05 e or more.", "A Bader charge is not an oxidation state: in a salt it's usually smaller, and in an alloy it also counts how the atoms share the space.", "Our own script averages the atoms' charges, and gives any maximum of the density on a bond between two like atoms of a non-metal or metalloid to those atoms.", "Electrons between the atoms, as in an electride, count as an atom's unless the density has a maximum there."], "structure": {"cell": {"a": 4.755, "c": 11.235}, "sites": [["Ba", "2g", 0, 0.5, 0.2697], ["In", "1a", 0, 0, 0], ["In", "2g", 0, 0.5, 0.8542], ["Ga", "1b", 0.5, 0.5, 0], ["Ga", "1c", 0.5, 0.5, 0.5], ["Ga", "1d", 0, 0, 0.5], ["Ga", "2g", 0, 0.5, 0.6117]], "relaxed_in": "r²SCAN", "starting_structure": "a calculated one from the Alexandria database"}, "values": {"mean_charges_e": {"Ba": 1.24, "In": -0.27, "Ga": -0.33}, "charges_of_unlike_sites_e": {"In1": -0.18, "In2": -0.31, "Ga1": -0.33, "Ga2": -0.28, "Ga3": -0.27, "Ga4": -0.4}, "mean_basin_volumes_Å3": {"Ba": 27.8, "In": 27.8, "Ga": 23.0}}, "ground_state": {"method": "r²SCAN", "program": "our DFT code", "energy_above_hull_meV_per_atom": 31, "magnetic_order": "none"}, "run_times": {"this_property": ["Our DFT code, r²SCAN single point with Bader charges (10 atoms, 384 k-points): 41 s on 4 vCPUs (AMD EPYC)."]}}